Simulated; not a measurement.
{"formula": "C4H6N4O8", "space_group": "P-1", "property": "effective masses", "method": {"name": "r²SCAN+rVV10 without spin–orbit coupling or phonons, as the bare bands' conductivity masses, averaged over each edge's carriers at 300 K", "program": "The DFT code and BoltzTraP2 26.3.1"}, "notes": ["A carrier's mass is the harmonic mean over directions.", "The distance to the next band is the least at one k-point, among the states within 0.1 eV of the edge.", "A density-of-states mass gives the effective density of states at 300 K, and can lie under the conductivity mass where a band isn't parabolic.", "Coordinates of k are in the reciprocal axes of the conventional cell.", "The remaining notes are on the crystal's structure and ground state.", "In a crystal of molecules, the gap in r²SCAN+rVV10 was typically 35 to 45% narrower than by G₀W₀ in our tests."], "caution": "Some of these results are doubtful; see the notes after them.", "values": {"electron_mass_mₑ": 13, "electron_masses_by_direction_mₑ": {"at 9° from b": 7.3, "at 11° from the normal to the ab plane": 13, "at 17° from the normal to the bc plane": 43}, "electron_density_of_states_mass_mₑ": 9.5, "effective_density_of_conduction_states_at_300_K_per_cm3": 7.4e+20, "conduction_bottom_at": "zone-boundary point k = (0, 0.5, 0)", "distance_to_the_next_conduction_band_eV": 0.01, "hole_mass_mₑ": 13, "hole_masses_by_direction_mₑ": {"at 21° from the normal to the ac plane": 8.1, "along [101]": 14, "at 24° from the normal to the bc plane": 34}, "hole_density_of_states_mass_mₑ": 11, "effective_density_of_valence_states_at_300_K_per_cm3": 9e+20, "valence_top_at": "near k = (0.14, 0, 0.24)", "distance_to_the_next_valence_band_eV": 0.0}, "structure": {"cell": {"a": 5.889, "b": 7.085, "c": 11.239, "alpha": 77.47, "beta": 77.4, "gamma": 70.22}, "sites": [["C", "2i", 0.0291, 0.0929, 0.1613], ["C", "2i", 0.0774, 0.6604, 0.6247], ["C", "2i", 0.2226, 0.8075, 0.7742], ["C", "2i", 0.2406, 0.6201, 0.7195], ["H", "2i", 0.027, 0.9626, 0.126], ["H", "2i", 0.0869, 0.1991, 0.0848], ["H", "2i", 0.1104, 0.261, 0.3399], ["H", "2i", 0.0863, 0.516, 0.6021], ["H", "2i", 0.1405, 0.7525, 0.542], ["H", "2i", 0.1572, 0.0409, 0.2268], ["O", "2i", 0.1158, 0.3282, 0.8023], ["O", "2i", 0.1479, 0.0588, 0.599], ["O", "2i", 0.2276, 0.4598, 0.9277], ["O", "2i", 0.3642, 0.8537, 0.9432], ["O", "2i", 0.3868, 0.3655, 0.1701], ["O", "2i", 0.3933, 0.6565, 0.3082], ["O", "2i", 0.4205, 0.37, 0.4308], ["O", "2i", 0.4873, 1.003, 0.6647], ["N", "2i", 0.188, 0.4537, 0.8272], ["N", "2i", 0.2964, 0.9715, 0.6674], ["N", "2i", 0.4172, 0.7586, 0.8588], ["N", "2i", 0.5046, 0.5193, 0.6563]], "relaxed_in": "r²SCAN+rVV10", "starting_structure": "a measured one from the Crystallography Open Database"}, "ground_state": {"method": "r²SCAN+rVV10", "program": "dft", "energy_above_hull_meV_per_atom": 759, "magnetic_order": "none"}, "notes_on_the_results": {"notes": ["A check of the slopes at some points suggests that the interpolation makes the holes about 9% too heavy.", "The remaining notes are on the crystal's structure and ground state.", "Its volume ends 8% smaller than in the measured structure from which it began. The calculation leaves out thermal and zero-point expansion."], "on_the_method": {"known_error": "We have no test on crystals of molecules or on bands as narrow as its electrons' and holes', whose masses depend strongly on the functional, and whose real carriers often hop as small polarons."}}, "run_times": {"this_property": ["r²SCAN+rVV10 single point with band energies, 6 runs (44 atoms, 24 k-points): from 5 s (bands at 1 k-point) to 33 s (bands at 320 k-points) on 16 vCPUs (AMD EPYC), summing to 1.9 min.", "BoltzTraP2, band interpolation and Boltzmann transport (44 atoms, 17 bands, 337 irreducible k-points): 9 s on 4 vCPUs (AMD EPYC).", "Together these used 32 vCPU-minutes."]}}